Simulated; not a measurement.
{"formula": "Ba2SrHf2O7", "space_group": "I4/mmm", "property": "Bader charges", "method": {"name": "r²SCAN, with Bader's analysis of the density", "program": "our DFT code", "known_error": "In our tests on over 100 crystals, our DFT code's and VASP's mean charges of an element differed by 0.01 e in the median, and by about 0.3 e at most, in perchlorates, where our DFT code's match a calculation with all the electrons."}, "notes": ["A Bader charge is not an oxidation state: in a salt it's usually smaller, and in an alloy it also counts how the atoms share the space.", "Our own script averages the atoms' charges, and gives any maximum of the density on a bond between two like atoms of a non-metal or metalloid to those atoms.", "The values leave out spin–orbit coupling.", "The remaining notes are on the crystal's structure and ground state.", "The gap in r²SCAN is typically 20 to 30% too narrow, by our tests."], "structure": {"cell": {"a": 4.145, "c": 21.689}, "sites": [["Ba", "4e", 0, 0, 0.1856], ["Sr", "2a", 0, 0, 0], ["Hf", "4e", 0, 0, 0.4048], ["O", "2b", 0, 0, 0.5], ["O", "4e", 0, 0, 0.3082], ["O", "8g", 0, 0.5, 0.093]], "relaxed_in": "r²SCAN", "starting_structure": "a calculated one from the Alexandria database"}, "values": {"mean_charges_e": {"Ba": 1.54, "Sr": 1.65, "Hf": 2.67, "O": -1.44}, "mean_basin_volumes_Å3": {"Ba": 23.9, "Sr": 17.2, "Hf": 9.6, "O": 14.6}}, "ground_state": {"method": "r²SCAN", "program": "our DFT code", "energy_above_hull_meV_per_atom": 36, "magnetic_order": "none"}, "run_times": {"this_property": ["Our DFT code, r²SCAN single point with Bader charges (12 atoms, 243 k-points): 13 s on 4 vCPUs (AMD EPYC)."]}}